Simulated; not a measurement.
{"series": "The ions of M(CO)4(NCMe), in the gas", "what_changes": "the central atom, M", "about": "These values are gathered from the members' own records, and the series may have further members that aren't given here. A pair of members is compared in the methods that have both. The methods disagree on it if two put it in opposite orders, each by more than any stated margin, and it's otherwise too close to tell if one is within that margin. Signs are counted likewise. A percentage is null where the mean size is within the margin. Agreement between methods doesn't show that they're right.", "quantities": [{"quantity": "the vertical ionisation energy, in eV", "methods_and_checks": ["Single points in PySCF, in a triple-zeta basis with diffuse functions (quadruple zeta for CCSD(T)), on ωB97X-D3(BJ) structures, with a shared spin–orbit shift and, unless the value is vertical, zero-point energy. A member may never have been made. The check that follows covers only the members that are marked as within it. On 24 measured vertical ionisation energies of transition metals' compounds (d⁰ and d¹⁰ halides and oxides, metallocenes and two carbonyls), ωB97M-V is off by a mean of 0.22 eV (2.3%), which passes the limit of 5% that was set beforehand, as do its trends."], "members": [{"member": "Cr(CO)4(NCMe)", "note": "The double hybrid lies 0.69 eV outside the other functionals' range for this value. Either side may be wrong, as where one determinant describes a species badly.", "ωB97M-V": 6.84, "PBE0-D3(BJ)": 7.12, "r²SCAN-D4": 7.36, "B2GP-PLYP-D3(BJ)": 8.06}, {"member": "W(CO)4(NCMe)", "note": "W(CO)4(NCMe) has 1 further W–C contact at a bonding distance (2.12 Å).", "ωB97M-V": 7.74, "PBE0-D3(BJ)": 7.94, "r²SCAN-D4": 7.98, "B2GP-PLYP-D3(BJ)": 7.98}, {"member": "Fe(CO)4(NCMe)", "note": "The double hybrid lies 1.01 eV outside the other functionals' range for this value. Either side may be wrong, as where one determinant describes a species badly.", "ωB97M-V": 7.05, "PBE0-D3(BJ)": 7.28, "r²SCAN-D4": 7.56, "B2GP-PLYP-D3(BJ)": 8.57}, {"member": "Ru(CO)4(NCMe)", "ωB97M-V": 7.44, "PBE0-D3(BJ)": 7.59, "r²SCAN-D4": 7.67, "B2GP-PLYP-D3(BJ)": 7.84}], "agreement": {"margin": 0.05, "all methods": {"on_each_member's_sign": {"agree": 4, "disagree": 0}, "on_each_pair's_order": {"agree": 2, "disagree": 4}}, "PBE0-D3(BJ) against ωB97M-V": {"on_each_member's_sign": {"agree": 4, "disagree": 0}, "on_each_pair's_order": {"agree": 6, "disagree": 0}, "mean_difference": 0.215, "mean_absolute_difference_as_percent_of_the_mean_size": 3.0, "mean_absolute_difference_in_changes_between_members_as_percent_of_their_mean_size": 13.6}, "r²SCAN-D4 against ωB97M-V": {"on_each_member's_sign": {"agree": 4, "disagree": 0}, "on_each_pair's_order": {"agree": 6, "disagree": 0}, "mean_difference": 0.375, "mean_absolute_difference_as_percent_of_the_mean_size": 5.2, "mean_absolute_difference_in_changes_between_members_as_percent_of_their_mean_size": 36.9}, "B2GP-PLYP-D3(BJ) against ωB97M-V": {"on_each_member's_sign": {"agree": 4, "disagree": 0}, "on_each_pair's_order": {"agree": 2, "disagree": 4}, "mean_difference": 0.845, "mean_absolute_difference_as_percent_of_the_mean_size": 11.6, "mean_absolute_difference_in_changes_between_members_as_percent_of_their_mean_size": 150.8}}}, {"quantity": "the adiabatic ionisation energy, in eV", "methods_and_checks": ["Single points in PySCF, in a triple-zeta basis with diffuse functions (quadruple zeta for CCSD(T)), on ωB97X-D3(BJ) structures, with a shared spin–orbit shift and, unless the value is vertical, zero-point energy. A member may never have been made. Each ion has the lowest form that any start reached. Other isomers weren't searched for, and may lie lower. The check that follows covers only the members that are marked as within it. On 23 measured adiabatic ionisation energies of transition metals' compounds (small oxides, carbonyls, Cp compounds and three monofluorides), ωB97M-V is off by a mean of 0.22 eV (2.9%), which passes the limit of 5% that was set beforehand, as do its trends."], "members": [{"member": "Cr(CO)4(NCMe)", "note": "The methods disagree on the spin of Cr(CO)4(NCMe)⁺: the doublet is lower in r²SCAN-D4 and B2GP-PLYP-D3(BJ), by up to 0.29 eV. The relaxed Cr(CO)4(NCMe)⁺ is taken as the quartet in every method. ωB97M-V lies 0.48 eV outside the other functionals' range for this value, so the main value is unsure. In smaller compounds of transition metals where it did so, CCSD(T) usually lay towards the others. Its own record has more doubts.", "ωB97M-V": 6.2, "PBE0-D3(BJ)": 6.68, "r²SCAN-D4": 7.27, "B2GP-PLYP-D3(BJ)": 8.17}, {"member": "W(CO)4(NCMe)", "note": "W(CO)4(NCMe) has 1 further W–C contact at a bonding distance (2.12 Å).", "ωB97M-V": 6.93, "PBE0-D3(BJ)": 7.22, "r²SCAN-D4": 7.35, "B2GP-PLYP-D3(BJ)": 7.24}, {"member": "Fe(CO)4(NCMe)", "note": "ωB97M-V lies 0.33 eV outside the other functionals' range for this value, so the main value is unsure. In smaller compounds of transition metals where it did so, CCSD(T) usually lay towards the others. The double hybrid lies 1.03 eV outside the other functionals' range for this value. Either side may be wrong, as where one determinant describes a species badly.", "ωB97M-V": 6.16, "PBE0-D3(BJ)": 6.5, "r²SCAN-D4": 6.95, "B2GP-PLYP-D3(BJ)": 7.98}, {"member": "Ru(CO)4(NCMe)", "ωB97M-V": 6.41, "PBE0-D3(BJ)": 6.61, "r²SCAN-D4": 6.77, "B2GP-PLYP-D3(BJ)": 6.88}], "agreement": {"margin": 0.05, "all methods": {"on_each_member's_sign": {"agree": 4, "disagree": 0}, "on_each_pair's_order": {"agree": 1, "disagree": 4, "too_close_to_tell": 1}}, "PBE0-D3(BJ) against ωB97M-V": {"on_each_member's_sign": {"agree": 4, "disagree": 0}, "on_each_pair's_order": {"agree": 4, "disagree": 1, "too_close_to_tell": 1}, "mean_difference": 0.327, "mean_absolute_difference_as_percent_of_the_mean_size": 5.1, "mean_absolute_difference_in_changes_between_members_as_percent_of_their_mean_size": 35.3}, "r²SCAN-D4 against ωB97M-V": {"on_each_member's_sign": {"agree": 4, "disagree": 0}, "on_each_pair's_order": {"agree": 3, "disagree": 2, "too_close_to_tell": 1}, "mean_difference": 0.66, "mean_absolute_difference_as_percent_of_the_mean_size": 10.3, "mean_absolute_difference_in_changes_between_members_as_percent_of_their_mean_size": 99.2}, "B2GP-PLYP-D3(BJ) against ωB97M-V": {"on_each_member's_sign": {"agree": 4, "disagree": 0}, "on_each_pair's_order": {"agree": 1, "disagree": 4, "too_close_to_tell": 1}, "mean_difference": 1.14, "mean_absolute_difference_as_percent_of_the_mean_size": 17.8, "mean_absolute_difference_in_changes_between_members_as_percent_of_their_mean_size": 251.2}}}, {"quantity": "the adiabatic electron affinity, in eV", "methods_and_checks": ["Single points in PySCF, in a triple-zeta basis with diffuse functions (quadruple zeta for CCSD(T)), on ωB97X-D3(BJ) structures, with a shared spin–orbit shift and, unless the value is vertical, zero-point energy. A member may never have been made. Each ion has the lowest form that any start reached. Other isomers weren't searched for, and may lie lower. The check that follows covers only the members that are marked as within it. On 36 measured adiabatic electron affinities of transition metals' compounds (mostly oxides and carbonyls, with only two halides), ωB97M-V is off by a mean of 0.20 eV (9.8%), which passes the limit of 12% that was set beforehand, as do its trends."], "members": [{"member": "Cr(CO)4(NCMe)", "note": "Cr(CO)4(NCMe)⁻ has 1 stretched or broken Cr–N bond (3.24 Å), 1 stretched or broken C–C bond (3.20 Å) and 2 new Cr–C contacts at a bonding distance (2.07, 2.17 Å). So this value isn't comparable with an intact ion's. That form came from a start with a ligand already split, which anions with most other ligands didn't have. The methods disagree on the form of Cr(CO)4(NCMe)⁻: another is lower in B2GP-PLYP-D3(BJ), by up to 0.33 eV. The double hybrid lies 1.19 eV outside the other functionals' range for this value. Either side may be wrong, as where one determinant describes a species badly. Its own record has more doubts.", "ωB97M-V": 1.83, "PBE0-D3(BJ)": 1.62, "r²SCAN-D4": 1.65, "B2GP-PLYP-D3(BJ)": 0.42}, {"member": "W(CO)4(NCMe)", "note": "W(CO)4(NCMe) has 1 further W–C contact at a bonding distance (2.12 Å). W(CO)4(NCMe)⁻ has 1 stretched or broken W–N bond (3.37 Å), 1 stretched or broken C–C bond (3.30 Å) and 1 new W–C contact at a bonding distance (2.28 Å). So this value isn't comparable with an intact ion's. That form came from a start with a ligand already split, which anions with most other ligands didn't have.", "ωB97M-V": 2.08, "PBE0-D3(BJ)": 1.83, "r²SCAN-D4": 1.9, "B2GP-PLYP-D3(BJ)": 1.95}, {"member": "Fe(CO)4(NCMe)", "note": "Fe(CO)4(NCMe)⁻ has 1 stretched or broken Fe–N bond (6.52 Å). Without the long bond, its pieces are C4FeO4 (Hirshfeld charge -0.95) and C2H3N (Hirshfeld charge -0.05). So this value isn't comparable with an intact ion's. The methods disagree on the form of Fe(CO)4(NCMe)⁻: another is lower in B2GP-PLYP-D3(BJ), by up to 0.56 eV. The double hybrid lies 1.45 eV outside the other functionals' range for this value. Either side may be wrong, as where one determinant describes a species badly. Its own record has more doubts.", "ωB97M-V": 1.51, "PBE0-D3(BJ)": 1.69, "r²SCAN-D4": 1.88}, {"member": "Ru(CO)4(NCMe)", "note": "Ru(CO)4(NCMe)⁻ has 1 stretched or broken Ru–N bond (6.51 Å). Without the long bond, its pieces are C4O4Ru (Hirshfeld charge -0.95) and C2H3N (Hirshfeld charge -0.05). So this value isn't comparable with an intact ion's.", "ωB97M-V": 1.3, "PBE0-D3(BJ)": 1.46, "r²SCAN-D4": 1.61, "B2GP-PLYP-D3(BJ)": 1.5}]}, {"quantity": "the peak of the total cross section for ionisation by electrons, in Å²", "methods_and_checks": ["The binary-encounter-Bethe (BEB) model, on PySCF's Hartree–Fock orbitals with its threshold moved to DFT's ionisation energy, or on G₀W₀'s levels from ωB97X-D3(BJ). Both have core potentials beyond Ne. On 1 measured peak cross section of a transition metal's compound, BEB on Hartree–Fock's levels is off by 0.30 Å² (2.0%), but that is too few to judge."], "members": [{"member": "Cr(CO)4(NCMe)", "BEB on Hartree–Fock's levels": 20.8, "BEB on G₀W₀'s levels": 24.2}, {"member": "W(CO)4(NCMe)", "note": "W(CO)4(NCMe) has 1 further W–C contact at a bonding distance (2.12 Å).", "BEB on Hartree–Fock's levels": 20.9, "BEB on G₀W₀'s levels": 24.6}, {"member": "Fe(CO)4(NCMe)", "BEB on Hartree–Fock's levels": 19.5, "BEB on G₀W₀'s levels": 23.2}, {"member": "Ru(CO)4(NCMe)", "BEB on Hartree–Fock's levels": 21.7, "BEB on G₀W₀'s levels": 25.4}], "agreement": {"BEB on G₀W₀'s levels against BEB on Hartree–Fock's levels": {"on_each_member's_sign": {"agree": 4, "disagree": 0}, "on_each_pair's_order": {"agree": 6, "disagree": 0}, "mean_difference": 3.62, "mean_absolute_difference_as_percent_of_the_mean_size": 17.5, "mean_absolute_difference_in_changes_between_members_as_percent_of_their_mean_size": 13.4}}}, {"quantity": "the mean static electronic polarisability, in Å³", "methods_and_checks": ["ωB97M-V without its VV10 term, in PySCF, with all electrons in x2c-TZVPPall and diffuse functions. The polarisability is the electronic part alone, from the dipole in small static fields. The check that follows covers only the members that are marked as within it. On 16 measured polarisabilities (of hydrides, halides, three metallocenes and OsO4), ωB97M-V is off by a mean of 0.31 Å³ (3.6%), which passes the limit of 6% that was set beforehand, as do its trends."], "members": [{"member": "Cr(CO)4(NCMe)", "ωB97M-V": 20.1}, {"member": "W(CO)4(NCMe)", "note": "W(CO)4(NCMe) has 1 further W–C contact at a bonding distance (2.12 Å).", "ωB97M-V": 21.4}, {"member": "Fe(CO)4(NCMe)", "ωB97M-V": 18.5}, {"member": "Ru(CO)4(NCMe)", "ωB97M-V": 19.9}]}]}